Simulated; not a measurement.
{"formula": "Na4Sc3VTe8", "space_group": "R-3m", "property": "orbital make-up of the electronic states", "method": {"name": "r²SCAN+rVV10, with Löwdin's projections of the states", "program": "our DFT code", "known_error": "In our tests on 61 crystals, our DFT code and VASP agreed within 0.05 eV on a centre and 1 point on a share nine times in ten, but another choice of orbitals often changes a share by 10 to 60% of itself, and typically moves a centre by 0.1 eV, or by 0.3 for an early metal's d and 0.7 for a metal's p."}, "notes": ["Our DFT code projects the states on free atoms' orbitals, made orthogonal by Löwdin's method, and our own script averages over energy, so counts and shares are approximate.", "The values leave out spin–orbit coupling.", "The remaining notes are on the crystal's structure and ground state.", "r²SCAN+rVV10 can give a metal moments that are too large, or that the real one lacks, and can choose the wrong order."], "caution": "The crystal's structure or ground state is in some doubt; see the notes after the results.", "structure": {"cell": {"a": 8.323, "c": 22.288}, "sites": [["Na", "3a", 0, 0, 0], ["Na", "9e", 0.5, 0, 0], ["Sc", "9d", 0.5, 0, 0.5], ["V", "3b", 0, 0, 0.5], ["Te", "6c", 0, 0, 0.2415], ["Te", "18h", 0.1622, 0.8378, 0.5728]], "relaxed_in": "r²SCAN+rVV10", "starting_structure": "a calculated one from the Alexandria database"}, "values": {"filled_shells": null, "shares_at_the_fermi_level_percent": null}, "ground_state": {"method": "r²SCAN+rVV10", "program": "our DFT code", "energy_above_hull_meV_per_atom": 16, "magnetic_order": "ferromagnetic", "kind_of_order_is_decided_in_this_method": false}, "notes_on_the_results": {"notes": ["A run for this analysis departs from the ground state's: a moment differs by 0.18 μB. So one of the two isn't converged, or they are in different states. For that reason its figures, which follow, don't count as the crystal's values. Filled states per atom, of the shells that this analysis covers, with their centre, and in brackets their mean energies around the 10% and the 90% mark: Sc 3d, 1.7 electrons at −2.20 eV (−6.78 to −1.09); V 3d, 3.7 electrons at −1.05 eV (−2.96 to −0.09); Te 5s, 1.8 electrons at −10.63 eV (−11.18 to −9.74); Te 5p, 4.8 electrons at −2.21 eV (−3.65 to −0.93). Energies are from the Fermi level, and states are counted down to −17 eV. A shell may have gaps between its marks, and a little weight in a distant band can pull either one far out. The d shell of Sc is wide enough to take in part of its neighbours' states, so its count can be too high.", "A run for this analysis departs from the ground state's: a moment differs by 0.18 μB. So one of the two isn't converged, or they are in different states. For that reason its figures, which follow, don't count as the crystal's values. States at the Fermi level, per eV and per atom of each element: Sc 3d 0.019, V 3d 0.995, Te 5s 0.001 and Te 5p 0.098. So the states there are 3% Sc 3d, 53% V 3d, 42% Te 5p and 2% in other orbitals. All the states, of both spins, per eV and atom: 0.118 at the Fermi level. Below it they average 0.414 over 0.3 eV and 0.562 over 1.5 eV, and above it 0.204 and 0.106. Averaged over about 0.1 eV, the curve that gives those means has 0.421 at its own Fermi level, so the figures at the Fermi level depend much on how the states are smeared and sampled. Within 1.5 eV of the Fermi level, and averaged over about 0.1 eV, that density is highest (1.20) at the lower end of that range. Unaveraged, it is under 0.002, as in a gap or a very light band, from about +0.22 to +1.17 eV.", "The remaining notes are on the crystal's structure and ground state.", "The magnetic order is undecided, since the lowest states are too close to rank with confidence.", "The ground state's Fermi level lies about 0.3 eV below a gap of about 0.7 eV, with 1 hole between them for every 16 atoms.", "Spin–orbit coupling takes the ground state's density of states at the Fermi level from 0.12 to 0.15 per eV per atom."]}, "run_times": {"this_property": ["Our DFT code, r²SCAN+rVV10 single point with density of states, 2 runs (32 atoms, 405-point k-mesh for the density of states, spin-polarised): 15 min (75 k-points) and 29 min (256 k-points) on 16 vCPUs (Intel Xeon)."]}}